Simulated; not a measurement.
{"layers_of": "N(CH3)2", "formula": "C2H6N", "series": "Only the coverage changes.", "face": "RhAl(110)", "about": "Part of a network of reactions for the thermal atomic layer deposition of RhAl on itself. The slab was cut from the crystal at rev-vdW-DF2's lattice (a = 2.990 Å), and is 6.4 Å thick, with its lowest 50% of atoms held and Al and Rh outermost. In rev-vdW-DF2 it had the lowest surface energy of 8 endings of 5 low-index faces that aren't polar, each in its smallest cell, at chemical potentials midway between those of the film's equilibria with its two neighbouring solids. In rev-vdW-DF2's tests of this slab with Cl, CO and an adatom, a finer k-mesh than the energies' moved an energy of adsorption by up to 0.04 eV (2.3%), a wider cell (where the site was the same) by 0.009 eV (0.5%), and more held layers by 0.06 eV (3.7%), where the percentages are of those energies' mean size.", "method": "Plane-wave PAW DFT in our DFT code. rev-vdW-DF2 made the structures and vibrations, from starts that learned potentials proposed, and r²SCAN+rVV10, optB88-vdW and RPBE are single points on those structures. optB88-vdW is close kin to rev-vdW-DF2, so their agreement shows little. RPBE has no dispersion, so it binds large fragments too weakly, to the slab and to each other. A star marks what is adsorbed. Energies are electronic, with no zero-point energy unless they say so. PET-MAD ran with D3 dispersion. The slab is Al32Rh32, with its lowest 32 atoms held, in a cell of 1.01 nm² by 25 Å, with a dipole correction. Its k-mesh is 2×2 shifted for structures and 3×3 for energies, which are extrapolated from a Gaussian smearing of 0.2 eV. Each energy had a search for lower electronic states. rev-vdW-DF2's also tested for a magnet, and the other methods have spin only where it found one. Each layer is the lowest that was found with every copy whole and touching the slab, and with no atom of the slab over about 1.8 Å from its site. It has to repeat with the cell, so an order that doesn't fit is missed. Copies may not come within bonding distance, of about 1.25 single bonds, except by metal, Si or B atoms, or as bare P. Nothing here tests a layer against breaking up, or against a compound of the film.", "known_errors": ["Against 9 binding energies of H, O and small molecules on Ru, Rh and Ir, derived from measurements, the mean absolute error was 0.33 eV (29% of the mean size) in rev-vdW-DF2, 0.49 (43%) in r²SCAN+rVV10, 0.33 (29%) in optB88-vdW and 0.29 (25%) in RPBE. In rev-vdW-DF2, all of them were too strong. RPBE's error is mostly that of NH₃ and two alkanes, which it binds too weakly or not at all. In rev-vdW-DF2, 7 differences between them of over 0.2 eV (0.61 on average) were 25% off, and 100% had the right sign. So rev-vdW-DF2 missed our pass mark (0.2 eV and 25%, with differences under 50% off and 85% right in sign). Trends between faces are barely tested. No measured case had a halogen, a precursor or a large ligand, or was on Mo or a compound.", "Against the 7 densest layers seen in vacuum on Ru and Rh, the mean absolute error was 0.10 of a layer (17% of the mean size) in rev-vdW-DF2, 0.14 (23%) in r²SCAN+rVV10, 0.10 (17%) in optB88-vdW and 0.08 (14%) in RPBE. Ours end where one more molecule binds by under 30 kT, partly at assumed temperatures, and Cl's and Br's were 56% and 31% too dense in rev-vdW-DF2, though slow sticking may limit the measured ones. Against 2 measured falls of binding with coverage on Ru, the mean absolute error was 0.18 eV (41% of the mean size) in rev-vdW-DF2, 0.15 (34%) in r²SCAN+rVV10, 0.18 (40%) in optB88-vdW and 0.07 (16%) in RPBE. So rev-vdW-DF2 met our pass mark (20% in the layers, and 0.2 eV and 50% in the falls). No measured case was of a large ligand, or on Mo or a compound.", "For 42 random fragments and faces, a search twice as long from another seed differed by 0.010 eV a copy on average over 216 counts (4% of their mean change with coverage), and 0.24 at worst, where no atom of the slab had moved by over 0.8 Å. Where one had, it was 0.037 eV a copy on average over 69 counts (11% of their mean change with coverage), and 0.23 at worst.", "In 54 random cases with no spin in the narrower cells, VASP's r²SCAN+rVV10 gave the changes in a copy's mean energy with coverage within 0.011 eV of this program's on average (2.4% of their mean size), and 0.05 eV at worst."], "search": "At each count the learned potential PET-MAD began 48 to 96 relaxations, of ordered and random arrangements and of changes to the lowest. Another learned potential also ranked the lowest, with short anneals. DFT relaxed up to 4 of each count, and a lower one may exist.", "reaction": "2 CH4(g) + NH3(g) → N(CH3)2* + 2.5 H2(g)", "how_to_read": "A further copy's energy is the mean for those added since the row before. Structures have z from the clean slab's highest atom, and leave out H. Distances between copies leave out H.", "clean_face_in_rev-vdW-DF2": {"sides_Å": [[10.36, 0.0], [-3.45, 9.76]], "repeats_of_its_smallest_cell": 8, "work_function_eV": 5.05, "highest_atoms_Å": "Al 6.90 6.10 -2.19; Al 1.73 6.10 -2.19; Al 5.18 3.66 -2.19; Al 8.63 1.22 -2.19; Al 0.00 3.66 -2.19; Al 3.45 1.22 -2.19; Al 3.45 8.54 -2.19; Al -1.73 8.54 -2.19; Rh 4.32 6.10 -2.25; Rh -0.86 6.10 -2.25; Rh 2.59 3.66 -2.25; Rh 6.04 1.22 -2.25; Rh 7.77 3.66 -2.25; Rh 0.86 1.22 -2.25; Rh 0.86 8.54 -2.25; Rh 6.04 8.54 -2.25; Al 5.18 7.32 0.00; Al 0.00 7.32 0.00; Al 3.45 4.88 0.00; Al 6.91 2.44 0.00; Al -1.72 4.88 0.00; Al 1.73 2.44 0.00; Al 5.18 0.00 0.00; Al 0.00 0.00 0.00; Rh 6.04 4.88 -0.18; Rh 0.87 4.88 -0.19; Rh 4.32 2.44 -0.19; Rh 7.77 0.00 -0.19; Rh -0.86 2.44 -0.18; Rh 2.59 0.00 -0.19; Rh 2.59 7.32 -0.19; Rh -2.59 7.32 -0.19"}, "layers": [{"copies": 1, "per_nm²": 1.0, "each_further_copy_eV": {"rev-vdW-DF2": 1.35, "r²SCAN+rVV10": 1.49, "optB88-vdW": 1.28, "RPBE": 2.56, "range": "1.28 eV, 77% of their mean size (0.21 eV without RPBE)", "signs": "agree"}, "in_rev-vdW-DF2": {"copies_by_their_bonds": {"N to 1 Al and 1 Rh": 1}, "bonds_to_the_slab_Å": {"N–Al": "1.95", "N–Rh": "2.28"}, "mean_bader_charge_e": -0.62, "work_function_eV": 4.41, "largest_move_of_a_slab_atom_Å": 0.22, "structure_Å": "C 1.42 8.37 2.67; N 1.21 7.27 1.71; C 1.23 6.02 2.49"}}, {"copies": 2, "per_nm²": 2.0, "each_further_copy_eV": {"rev-vdW-DF2": 1.25, "r²SCAN+rVV10": 1.4, "optB88-vdW": 1.16, "RPBE": 2.51, "range": "1.35 eV, 85% of their mean size (0.24 eV without RPBE)", "signs": "agree"}, "mean_of_all_copies_eV": {"rev-vdW-DF2": 1.3, "r²SCAN+rVV10": 1.44, "optB88-vdW": 1.22, "RPBE": 2.54}, "in_rev-vdW-DF2": {"copies_by_their_bonds": {"N to 1 Al and 1 Rh": 2}, "bonds_to_the_slab_Å": {"N–Al": "1.96", "N–Rh": "2.29"}, "to_the_nearest_other_copy_Å": "4.11", "mean_bader_charge_e": -0.64, "work_function_eV": 3.99, "largest_move_of_a_slab_atom_Å": 0.22, "structure_Å": "C 9.12 6.58 2.68; N 8.17 6.01 1.72; C 6.99 5.58 2.49; C 5.67 1.70 2.68; N 4.72 1.12 1.72; C 3.54 0.70 2.50"}}, {"copies": 3, "per_nm²": 3.0, "each_further_copy_eV": {"rev-vdW-DF2": 1.39, "r²SCAN+rVV10": 1.54, "optB88-vdW": 1.28, "RPBE": 2.78, "range": "1.50 eV, 86% of their mean size (0.26 eV without RPBE)", "signs": "agree"}, "mean_of_all_copies_eV": {"rev-vdW-DF2": 1.33, "r²SCAN+rVV10": 1.48, "optB88-vdW": 1.24, "RPBE": 2.62}, "in_rev-vdW-DF2": {"copies_by_their_bonds": {"N to 1 Al and 1 Rh": 3}, "bonds_to_the_slab_Å": {"N–Al": "1.96 to 1.97", "N–Rh": "2.29 to 2.30"}, "to_the_nearest_other_copy_Å": "3.48 to 3.51", "mean_bader_charge_e": -0.66, "work_function_eV": 3.71, "largest_move_of_a_slab_atom_Å": 0.22, "structure_Å": "C 1.41 8.40 2.67; N 1.21 7.30 1.73; C 1.19 6.06 2.53; C 8.47 3.49 2.65; N 8.16 2.41 1.71; C 8.13 1.16 2.50; C 2.92 3.05 2.64; N 3.86 3.70 1.72; C 5.02 4.10 2.54"}}, {"copies": 4, "per_nm²": 4.0, "each_further_copy_eV": {"rev-vdW-DF2": 1.23, "r²SCAN+rVV10": 1.35, "optB88-vdW": 1.12, "RPBE": 2.7, "range": "1.58 eV, 99% of their mean size (0.23 eV without RPBE)", "signs": "agree"}, "mean_of_all_copies_eV": {"rev-vdW-DF2": 1.31, "r²SCAN+rVV10": 1.45, "optB88-vdW": 1.21, "RPBE": 2.64}, "in_rev-vdW-DF2": {"copies_by_their_bonds": {"N to 1 Al and 1 Rh": 4}, "bonds_to_the_slab_Å": {"N–Al": "1.97", "N–Rh": "2.30"}, "to_the_nearest_other_copy_Å": "3.49", "mean_bader_charge_e": -0.67, "work_function_eV": 3.5, "largest_move_of_a_slab_atom_Å": 0.16, "structure_Å": "C 1.54 8.42 2.64; N 1.24 7.32 1.72; C 1.21 6.10 2.53; C 8.45 3.54 2.64; N 8.15 2.44 1.72; C 8.12 1.21 2.53; C 2.93 3.06 2.64; N 3.87 3.71 1.72; C 5.01 4.15 2.53; C -3.97 7.94 2.64; N -3.04 8.60 1.72; C -1.89 9.03 2.53"}}, {"copies": 5, "per_nm²": 4.9, "each_further_copy_eV": {"rev-vdW-DF2": 3.11, "r²SCAN+rVV10": 3.53, "optB88-vdW": 2.76, "RPBE": 4.52, "range": "1.76 eV, 51% of their mean size (0.77 eV without RPBE)", "signs": "agree"}, "mean_of_all_copies_eV": {"rev-vdW-DF2": 1.67, "r²SCAN+rVV10": 1.86, "optB88-vdW": 1.52, "RPBE": 3.02}, "in_rev-vdW-DF2": {"copies_by_their_bonds": {"N to 1 Al": 3, "N to 1 Al and 1 Rh": 2}, "bonds_to_the_slab_Å": {"N–Al": "1.86 to 1.96", "N–Rh": "2.22"}, "to_the_nearest_other_copy_Å": "2.94 to 3.59", "mean_bader_charge_e": -0.67, "work_function_eV": 3.81, "largest_move_of_a_slab_atom_Å": 0.63, "structure_Å": "C 3.13 2.79 2.69; N 4.00 3.51 1.77; C 5.18 3.98 2.52; C 2.63 10.52 3.35; N 1.73 9.76 2.51; C 0.84 9.00 3.36; C -2.03 6.02 2.86; N -1.72 4.86 2.05; C -1.40 3.70 2.84; C -4.63 9.65 2.82; N -3.44 9.74 2.01; C -2.25 9.83 2.81; C 3.78 6.97 2.69; N 2.90 6.24 1.77; C 1.72 5.78 2.52"}}, {"copies": 6, "per_nm²": 5.9, "each_further_copy_eV": {"rev-vdW-DF2": 3.62, "r²SCAN+rVV10": 3.79, "optB88-vdW": 3.52, "RPBE": 5.85, "range": "2.33 eV, 56% of their mean size (0.27 eV without RPBE)", "signs": "agree"}, "mean_of_all_copies_eV": {"rev-vdW-DF2": 1.99, "r²SCAN+rVV10": 2.18, "optB88-vdW": 1.85, "RPBE": 3.49}, "in_rev-vdW-DF2": {"copies_by_their_bonds": {"N to 1 Al and 1 Rh": 4, "N to 1 Al": 2}, "bonds_to_the_slab_Å": {"N–Al": "1.88 to 2.00", "N–Rh": "2.21 to 2.23"}, "to_the_nearest_other_copy_Å": "2.95 to 3.08", "mean_bader_charge_e": -0.68, "work_function_eV": 3.77, "largest_move_of_a_slab_atom_Å": 0.79, "structure_Å": "C 0.32 6.32 3.19; N 0.02 7.46 2.37; C -0.25 8.59 3.21; C 1.48 1.51 3.83; N 1.69 2.38 2.69; C 2.04 3.66 3.27; C 3.77 6.11 2.60; N 3.75 7.24 1.70; C 3.47 8.39 2.56; C 5.04 1.20 2.57; N 5.48 2.29 1.71; C 5.54 3.45 2.60; C 6.88 8.76 2.39; N 6.69 7.51 1.69; C 7.11 6.50 2.65; C 8.89 3.84 2.52; N 8.43 2.69 1.75; C 8.48 1.60 2.72"}}, {"copies": 7, "per_nm²": 6.9, "mean_of_all_copies_eV": {"rev-vdW-DF2": 2.59, "r²SCAN+rVV10": 2.78, "optB88-vdW": 2.46, "RPBE": 4.16}, "in_rev-vdW-DF2": {"copies_by_their_bonds": {"N to 1 Al and 1 Rh": 3, "N to 1 Al": 2, "H to 1 Rh; N to 1 Al": 1, "H to 1 Rh; N to 2 Al": 1}, "bonds_to_the_slab_Å": {"H–Rh": "1.86", "N–Al": "1.93 to 2.09", "N–Rh": "2.17 to 2.30"}, "to_the_nearest_other_copy_Å": "2.74 to 2.80", "mean_bader_charge_e": -0.72, "work_function_eV": 3.68, "largest_move_of_a_slab_atom_Å": 1.57, "structure_Å": "C 2.07 0.26 2.48; N 1.25 1.42 2.54; C 1.05 1.70 3.96; C 1.97 4.72 2.78; N 2.50 3.95 1.63; C 3.50 3.02 2.15; C 4.88 5.74 2.75; N 5.86 6.02 1.73; C 7.16 6.18 2.36; C 5.87 8.81 2.76; N 4.85 8.58 1.74; C 3.60 8.43 2.45; C -0.54 6.68 3.62; N 0.05 7.44 2.54; C 0.91 8.37 3.23; C 6.70 3.63 4.46; N 6.20 2.93 3.29; C 5.57 1.73 3.78; C 9.37 3.79 2.40; N 8.53 2.86 1.67; C 8.56 1.66 2.51"}}, {"copies": 8, "per_nm²": 7.9, "mean_of_all_copies_eV": {"rev-vdW-DF2": 3.15, "r²SCAN+rVV10": 3.32, "optB88-vdW": 3.07, "RPBE": 4.84}, "in_rev-vdW-DF2": {"copies_by_their_bonds": {"C to 1 Rh; H to 1 Rh; N to 1 Al": 8}, "bonds_to_the_slab_Å": {"C–Rh": "2.51 to 2.52", "H–Rh": "1.82", "N–Al": "1.95"}, "to_the_nearest_other_copy_Å": "2.92", "mean_bader_charge_e": -0.69, "work_function_eV": 3.66, "largest_move_of_a_slab_atom_Å": 0.3, "structure_Å": "C 1.00 4.35 2.17; N 1.45 2.99 2.16; C 1.33 2.48 3.52; C 4.46 9.23 2.17; N 4.90 7.88 2.16; C 4.78 7.36 3.52; C 4.46 1.91 2.17; N 4.90 0.55 2.16; C 4.78 0.04 3.52; C 7.91 6.79 2.17; N 8.36 5.43 2.16; C 8.24 4.92 3.52; C 5.49 4.84 2.17; N 4.06 4.81 2.16; C 3.62 4.53 3.53; C -1.41 9.72 2.17; N -2.84 9.69 2.16; C -3.29 9.41 3.53; C 2.04 7.28 2.17; N 0.61 7.25 2.16; C 0.17 6.97 3.52; C 8.94 2.40 2.17; N 7.52 2.37 2.16; C 7.07 2.08 3.52"}}], "denser_layers": "The search stopped once further copies bound over 3.5 eV more weakly than a lone one on PET-MAD. Beyond 6 in the cell further copies bind over 3.5 eV more weakly than a lone one in rev-vdW-DF2, so those rows are forced packings. A real layer may saturate well before that, or take up more by rebuilding the face further.", "lower_structures": ["In rev-vdW-DF2, with 8 in the cell, a start in which one of the slab's atoms left its site ended 0.25 eV a cell lower, so that layer is at best metastable."], "whether_the_methods_agree_on_further_copies": {"margin_eV": 0.05, "on_each_member's_sign": {"agree": 6, "disagree": 0}, "on_each_pair's_order": {"agree": 11, "disagree": 1, "too_close_to_tell": 3}}, "doubts": ["Some of these results are doubtful; see the notes after them."], "notes_on_the_results": {"doubts": ["With 7 in the cell, atoms of the slab move by up to 1.6 Å, which the listed structures don't show. So those energies include a lifting of atoms or a rebuilding of the face, which wasn't searched for itself. They can lie several eV a cell above the lowest, so no further copy's energy is listed between such a row and the next."]}, "run_times": ["a search for a fragment's layers with the learned potential PET-MAD (136 atoms): 3,224 s on 16 vCPUs (AMD EPYC).", "anneals by molecular dynamics, and relaxations with a learned potential, and not DFT, 8 runs (73 to 136 atoms): 101 to 136 s each on one shared H100.", "relaxations with a learned potential, and not DFT, 8 runs (73 to 136 atoms): 1 to 5 s each on one shared H100.", "rev-vdW-DF2 relaxation of a slab in our DFT code, 33 runs (64 to 136 atoms): 21 to 250 s each on 16 vCPUs (AMD EPYC).", "rev-vdW-DF2 single point on a slab in our DFT code, with a search for lower electronic states, 10 runs (64 to 136 atoms): 12 to 375 s each on 16 vCPUs (AMD EPYC, Intel Xeon).", "r²SCAN+rVV10 single point on a slab in our DFT code, with a search for lower electronic states, 9 runs (64 to 136 atoms): 72 to 213 s each on 16 vCPUs (AMD EPYC).", "optB88-vdW single point on a slab in our DFT code, with a search for lower electronic states, 9 runs (64 to 136 atoms): 21 to 67 s each on 16 vCPUs (AMD EPYC).", "RPBE single point on a slab in our DFT code, with a search for lower electronic states, 9 runs (64 to 136 atoms): 18 to 52 s each on 16 vCPUs (AMD EPYC)."]}